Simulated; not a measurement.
{"formula": "BaSr2Po3", "space_group": "P-3m1", "property": "Bader charges", "method": {"name": "r²SCAN+rVV10, with Bader's analysis of the density", "program": "our DFT code", "known_error": "In our tests on over 100 crystals, our DFT code's and VASP's mean charges of an element differed by 0.01 e in the median, and by about 0.3 e at most, in perchlorates, where our DFT code's match a calculation with all the electrons."}, "notes": ["A Bader charge is not an oxidation state: in a salt it's usually smaller, and in an alloy it also counts how the atoms share the space.", "Our own script averages the atoms' charges, and gives any maximum of the density on a bond between two like atoms of a non-metal or metalloid to those atoms.", "The values leave out spin–orbit coupling.", "The remaining notes are on the crystal's structure and ground state.", "Nearly all the compounds of Po from which the hull is built are copies of like elements' compounds, so a missing competing phase is likelier than usual.", "Without spin–orbit coupling, the gap in r²SCAN+rVV10 of a compound of Pb, Bi or Po can be far wider than the real one, as it is in PbTe and Bi₂Te₃.", "With spin–orbit coupling a gap in r²SCAN+rVV10 is usually too narrow, so it needn't be nearer the real one than the gap without."], "values": {"mean_charges_e": {"Ba": 1.37, "Sr": 1.47, "Po": -1.43}, "mean_basin_volumes_Å3": {"Ba": 29.9, "Sr": 21.6, "Po": 58.6}}, "structure": {"cell": {"a": 4.895, "c": 11.999}, "sites": [["Ba", "1a", 0, 0, 0], ["Sr", "2d", "1/3", "2/3", 0.3386], ["Po", "1b", 0, 0, 0.5], ["Po", "2d", "1/3", "2/3", 0.8222]], "relaxed_in": "r²SCAN+rVV10", "starting_structure": "a guess, made by putting other elements into another crystal's structure, with its cell estimated from like compounds, by learned potentials and a fit to DFT's volumes"}, "ground_state": {"method": "r²SCAN+rVV10", "program": "our DFT code", "energy_above_hull_meV_per_atom": 5, "magnetic_order": "none"}, "run_times": {"this_property": ["Our DFT code, r²SCAN+rVV10 single point with Bader charges (6 atoms, 243 k-points): 41 s on 4 vCPUs (Intel Xeon)."]}}